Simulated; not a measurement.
{"formula": "Ti3InN", "space_group": "Pm-3m", "property": "phonon-limited electrical resistivity", "method": {"name": "An attempt at harmonic phonons and their coupling to the electrons by linear response in r²SCAN, without spin–orbit coupling", "program": "dft", "known_error": "In our tests, several metals that have been made had an imaginary phonon in PBEsol, and of the 48 that didn't, three had one in r²SCAN."}, "notes": ["The run wasn't on the structure given, but on the one to which it relaxes again in r²SCAN without moments.", "The remaining notes are on the crystal's structure and ground state.", "A real form can lie above another if it is made at high pressure or temperature. DFT can also misrank two forms, as r²SCAN puts rutile above anatase, and hcp Co above bcc."], "caution": "The crystal's structure or ground state is in some doubt; see the notes after the results.", "structure": {"cell": {"a": 4.194}, "sites": [["Ti", "3c", 0, 0.5, 0.5], ["In", "1a", 0, 0, 0], ["N", "1b", 0.5, 0.5, 0.5]], "relaxed_in": "r²SCAN", "starting_structure": "a calculated one from the Materials Project"}, "values": {"resistivity_300K_microohm_cm": null}, "ground_state": {"method": "r²SCAN", "program": "dft", "energy_above_hull_meV_per_atom": 28, "magnetic_order": "antiferromagnetic"}, "notes_on_the_results": {"notes": ["No value is given. The ground state has moments, which a run in PBEsol didn't keep, and this calculation is of the crystal without them.", "In r²SCAN it has an imaginary harmonic phonon, of 4.8i meV at q = (0.5, 0.5, 0) in the reciprocal axes of the cell that is given. The crystal may distort, or be held by its atoms' own motion, or the functional may be wrong. A mode this small can also come from too few k-points. In that phonon, Ti has 100% of the atoms' mean square displacement. Of the mean square motion between Ti and its nearest neighbours (N), nearly all is across the bonds. The run stops at the first phonon past about 2.5i meV, so any that it hadn't reached may be more strongly imaginary. There were 2 runs, in which the phonons' mesh, the k-points and the Fermi surface's mesh stood for supercells of the following widths. At 13, 38 and 100 Å, some phonons came out imaginary between the calculated wavevectors. At 14, 43 and 116 Å, a calculated phonon was imaginary, at 4.8i meV.", "The remaining notes are on the crystal's structure and ground state.", "The crystal lies 28 meV per atom above another structure of this formula, one from OQMD in space group Cmcm.", "DFT often gives a metal weak moments that the real one lacks, so this one's may not be real.", "In its magnetic order, a distortion strains the crystal by up to 2.8% and shifts atoms by up to 0.02 Å, which is averaged out in the structure that is given."]}, "run_times": {"this_property": ["r²SCAN single point, 2 runs (5 atoms): 6 s (128 k-points) and 7 s (1,372 k-points) on 4 vCPUs (AMD EPYC).", "r²SCAN relaxation (5 atoms, 500 k-points, 4 steps): 7 s on 4 vCPUs (AMD EPYC).", "r²SCAN DFPT electron–phonon coupling with its ground state, Boltzmann resistivity and Eliashberg equations, stopped early after an imaginary phonon, 2 runs (5 atoms): 11 min (864 k-points, 32-point q-mesh) and 16 min (9×9×9 k-mesh, 3×3×3 q-mesh) on 16 vCPUs (AMD EPYC).", "Together these used 7.2 vCPU-hours."]}}